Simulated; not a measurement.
{"series": "Fluorite oxides with 2 Sc on cation sites and 1 W on cation sites, in a cell of 32 formula units, stress-free", "what_changes": "the host", "about": "These values are gathered from the members' own records, and the series may have further members that aren't given here. A pair of members is compared in the methods that have both. The methods disagree on it if two put it in opposite orders, each by more than any stated margin, and it's otherwise too close to tell if one is within that margin. Signs are counted likewise. A percentage is null where the mean size is within the margin. Agreement between methods doesn't show that they're right.", "quantities": [{"quantity": "the monoclinic (P2₁/c) phase's energy over the polar phase's, in meV per formula unit", "methods_and_checks": ["DFT, from structures that the learned potential PET-MAD proposed. Each semilocal functional has its own relaxations, and any other method is a single point on those of r²SCAN+rVV10. The nearest checks against measurements follow, for r²SCAN+rVV10. The tetragonal phase's energy over the monoclinic's at 0 K, against the heats of that change in hot HfO2 and ZrO2: 28% too high on 2 values (mark 30%); the change is 98% off. This missed our marks. Whether the dopants with which one lab found a high remanent polarisation (Y, La, Sr, Ba, Nd, Sm and Er) favour polar over monoclinic HfO2, at 6.25%, more than those with a low one (Al, Ga, In, Mg, Co and Ni): 42 of 42 pairs go the right way. This met our marks. The order within either group wasn't tested. Which way HfO2's phases move with more Y, Sr, Ba, Mg or Ce, against experiment: 5 of 6 go the right way. This met our marks. The wrong one is Mg's."], "members": [{"member": "Hf0.5Zr0.5O2", "r²SCAN+rVV10": -37.2, "r²SCAN": -53.5, "PBEsol": -54.9, "LDA": -43.1, "HSE06": -63.3}, {"member": "HfO2", "r²SCAN+rVV10": -43.2, "r²SCAN": -60.1, "PBEsol": -59.8, "LDA": -49.0, "HSE06": -67.6}, {"member": "ZrO2", "r²SCAN+rVV10": -33.3, "r²SCAN": -48.9, "PBEsol": -51.7, "LDA": -39.1, "HSE06": -60.2}], "agreement": {"margin": 2.0, "all methods": {"on_each_member's_sign": {"agree": 3, "disagree": 0}, "on_each_pair's_order": {"agree": 3, "disagree": 0}}, "r²SCAN against r²SCAN+rVV10": {"on_each_member's_sign": {"agree": 3, "disagree": 0}, "on_each_pair's_order": {"agree": 3, "disagree": 0}, "mean_difference": -16.3, "mean_absolute_difference_as_percent_of_the_mean_size": 42.9, "mean_absolute_difference_in_changes_between_members_as_percent_of_their_mean_size": 13.1}, "PBEsol against r²SCAN+rVV10": {"on_each_member's_sign": {"agree": 3, "disagree": 0}, "on_each_pair's_order": {"agree": 3, "disagree": 0}, "mean_difference": -17.6, "mean_absolute_difference_as_percent_of_the_mean_size": 46.4, "mean_absolute_difference_in_changes_between_members_as_percent_of_their_mean_size": 18.2}, "LDA against r²SCAN+rVV10": {"on_each_member's_sign": {"agree": 3, "disagree": 0}, "on_each_pair's_order": {"agree": 3, "disagree": 0}, "mean_difference": -5.83, "mean_absolute_difference_as_percent_of_the_mean_size": 15.4, "mean_absolute_difference_in_changes_between_members_as_percent_of_their_mean_size": 1.0}, "HSE06 against r²SCAN+rVV10": {"on_each_member's_sign": {"agree": 3, "disagree": 0}, "on_each_pair's_order": {"agree": 3, "disagree": 0}, "mean_difference": -25.8, "mean_absolute_difference_as_percent_of_the_mean_size": 68.1, "mean_absolute_difference_in_changes_between_members_as_percent_of_their_mean_size": 25.3}}}, {"quantity": "the tetragonal (P4₂/nmc) phase's energy over the polar phase's, in meV per formula unit", "methods_and_checks": ["DFT, from structures that the learned potential PET-MAD proposed. Each semilocal functional has its own relaxations, and any other method is a single point on those of r²SCAN+rVV10. The nearest checks against measurements follow, for r²SCAN+rVV10. The tetragonal phase's energy over the monoclinic's at 0 K, against the heats of that change in hot HfO2 and ZrO2: 28% too high on 2 values (mark 30%); the change is 98% off. This missed our marks. Whether the dopants with which one lab found a high remanent polarisation (Y, La, Sr, Ba, Nd, Sm and Er) favour polar over monoclinic HfO2, at 6.25%, more than those with a low one (Al, Ga, In, Mg, Co and Ni): 42 of 42 pairs go the right way. This met our marks. The order within either group wasn't tested. Which way HfO2's phases move with more Y, Sr, Ba, Mg or Ce, against experiment: 5 of 6 go the right way. This met our marks. The wrong one is Mg's."], "members": [{"member": "Hf0.5Zr0.5O2", "r²SCAN+rVV10": 44.7, "r²SCAN": 45.8, "PBEsol": 43.1, "LDA": 34.3, "HSE06": 43.7}, {"member": "HfO2", "note": "Its own record lists a doubt. Of the Hf and Zr that could have eight bonds in the tetragonal cell, fewer keep them in r²SCAN (45%) than in r²SCAN+rVV10 (97%). So that cell has distorted there, and part of the difference between the functionals is one of structure.", "r²SCAN+rVV10": 68.5, "PBEsol": 64.3, "LDA": 59.5, "HSE06": 62.7}, {"member": "ZrO2", "r²SCAN+rVV10": 22.8, "r²SCAN": 24.6, "PBEsol": 23.4, "LDA": 9.8, "HSE06": 26.3}]}, {"quantity": "the polar phase's gap, in eV", "methods_and_checks": ["DFT, from structures that the learned potential PET-MAD proposed. Each semilocal functional has its own relaxations, and any other method is a single point on those of r²SCAN+rVV10. The gap counts a defect's level. The nearest checks against measurements follow. The HSE06 gap, against a film of Hf0.5Zr0.5O2: 6% too high on 1 value (mark 10%). This met our marks."], "members": [{"member": "Hf0.5Zr0.5O2", "r²SCAN+rVV10": 2.93, "r²SCAN": 2.97, "PBEsol": 2.58, "LDA": 2.54, "HSE06": 3.99}, {"member": "HfO2", "r²SCAN+rVV10": 2.88, "r²SCAN": 2.91, "PBEsol": 2.53, "LDA": 2.5, "HSE06": 3.94}, {"member": "ZrO2", "r²SCAN+rVV10": 2.97, "r²SCAN": 3.0, "PBEsol": 2.6, "LDA": 2.57, "HSE06": 4.02}], "agreement": {"margin": 0.03, "all methods": {"on_each_member's_sign": {"agree": 3, "disagree": 0}, "on_each_pair's_order": {"agree": 2, "disagree": 0, "too_close_to_tell": 1}}, "r²SCAN against r²SCAN+rVV10": {"on_each_member's_sign": {"agree": 3, "disagree": 0}, "on_each_pair's_order": {"agree": 2, "disagree": 0, "too_close_to_tell": 1}, "mean_difference": 0.0333, "mean_absolute_difference_as_percent_of_the_mean_size": 1.1, "mean_absolute_difference_in_changes_between_members_as_percent_of_their_mean_size": 11.1}, "PBEsol against r²SCAN+rVV10": {"on_each_member's_sign": {"agree": 3, "disagree": 0}, "on_each_pair's_order": {"agree": 2, "disagree": 0, "too_close_to_tell": 1}, "mean_difference": -0.357, "mean_absolute_difference_as_percent_of_the_mean_size": 12.2, "mean_absolute_difference_in_changes_between_members_as_percent_of_their_mean_size": 22.2}, "LDA against r²SCAN+rVV10": {"on_each_member's_sign": {"agree": 3, "disagree": 0}, "on_each_pair's_order": {"agree": 2, "disagree": 0, "too_close_to_tell": 1}, "mean_difference": -0.39, "mean_absolute_difference_as_percent_of_the_mean_size": 13.3, "mean_absolute_difference_in_changes_between_members_as_percent_of_their_mean_size": 22.2}, "HSE06 against r²SCAN+rVV10": {"on_each_member's_sign": {"agree": 3, "disagree": 0}, "on_each_pair's_order": {"agree": 2, "disagree": 0, "too_close_to_tell": 1}, "mean_difference": 1.06, "mean_absolute_difference_as_percent_of_the_mean_size": 36.1, "mean_absolute_difference_in_changes_between_members_as_percent_of_their_mean_size": 11.1}}}, {"quantity": "the barrier to uniform reversal by the tetragonal structure, in meV per formula unit", "methods_and_checks": ["DFT, from structures that the learned potential PET-MAD proposed. Each semilocal functional has its own relaxations, and any other method is a single point on those of r²SCAN+rVV10. A barrier is its top over the starting state, so it leaves out the larger climb from any lower structure on the way. Barriers have no measured values. The nearest checks against measurements follow, for r²SCAN+rVV10. The steepest slope of a uniform reversal's energy against its polarisation, on the route where it's least, against the coercive fields along c of (111) HfO2 films with Ce, Y or Zr: 7.7 times as large on 5 values (mark 50%). This missed our marks. Films switch by nuclei and moving walls."], "members": [{"member": "Hf0.5Zr0.5O2", "r²SCAN+rVV10": 57.7, "r²SCAN": 54.8, "PBEsol": 55.2, "LDA": 54.0, "HSE06": 53.6}, {"member": "HfO2", "r²SCAN+rVV10": 75.2, "r²SCAN": 76.7, "PBEsol": 70.6, "LDA": 69.8, "HSE06": 66.6}, {"member": "ZrO2", "r²SCAN+rVV10": 37.6, "r²SCAN": 40.7, "PBEsol": 37.1, "LDA": 36.4, "HSE06": 34.5}], "agreement": {"margin": 2.0, "all methods": {"on_each_member's_sign": {"agree": 3, "disagree": 0}, "on_each_pair's_order": {"agree": 3, "disagree": 0}}, "r²SCAN against r²SCAN+rVV10": {"on_each_member's_sign": {"agree": 3, "disagree": 0}, "on_each_pair's_order": {"agree": 3, "disagree": 0}, "mean_difference": 0.567, "mean_absolute_difference_as_percent_of_the_mean_size": 4.4, "mean_absolute_difference_in_changes_between_members_as_percent_of_their_mean_size": 16.0}, "PBEsol against r²SCAN+rVV10": {"on_each_member's_sign": {"agree": 3, "disagree": 0}, "on_each_pair's_order": {"agree": 3, "disagree": 0}, "mean_difference": -2.53, "mean_absolute_difference_as_percent_of_the_mean_size": 4.5, "mean_absolute_difference_in_changes_between_members_as_percent_of_their_mean_size": 10.9}, "LDA against r²SCAN+rVV10": {"on_each_member's_sign": {"agree": 3, "disagree": 0}, "on_each_pair's_order": {"agree": 3, "disagree": 0}, "mean_difference": -3.43, "mean_absolute_difference_as_percent_of_the_mean_size": 6.0, "mean_absolute_difference_in_changes_between_members_as_percent_of_their_mean_size": 11.2}, "HSE06 against r²SCAN+rVV10": {"on_each_member's_sign": {"agree": 3, "disagree": 0}, "on_each_pair's_order": {"agree": 3, "disagree": 0}, "mean_difference": -5.27, "mean_absolute_difference_as_percent_of_the_mean_size": 9.3, "mean_absolute_difference_in_changes_between_members_as_percent_of_their_mean_size": 14.6}}}, {"quantity": "the barrier to uniform reversal across the cation planes, in meV per formula unit", "methods_and_checks": ["DFT, from structures that the learned potential PET-MAD proposed. Each semilocal functional has its own relaxations, and any other method is a single point on those of r²SCAN+rVV10. A barrier is its top over the starting state, so it leaves out the larger climb from any lower structure on the way. Barriers have no measured values. The nearest checks against measurements follow, for r²SCAN+rVV10. The steepest slope of a uniform reversal's energy against its polarisation, on the route where it's least, against the coercive fields along c of (111) HfO2 films with Ce, Y or Zr: 7.7 times as large on 5 values (mark 50%). This missed our marks. Films switch by nuclei and moving walls."], "members": [{"member": "Hf0.5Zr0.5O2", "r²SCAN+rVV10": 148.0, "r²SCAN": 161.1, "PBEsol": 151.1, "LDA": 147.3, "HSE06": 180.1}, {"member": "HfO2", "r²SCAN+rVV10": 164.5, "r²SCAN": 177.8, "PBEsol": 165.9, "LDA": 161.8, "HSE06": 195.0}, {"member": "ZrO2", "r²SCAN+rVV10": 130.0, "r²SCAN": 142.7, "PBEsol": 134.8, "LDA": 131.2, "HSE06": 163.6}], "agreement": {"margin": 2.0, "all methods": {"on_each_member's_sign": {"agree": 3, "disagree": 0}, "on_each_pair's_order": {"agree": 3, "disagree": 0}}, "r²SCAN against r²SCAN+rVV10": {"on_each_member's_sign": {"agree": 3, "disagree": 0}, "on_each_pair's_order": {"agree": 3, "disagree": 0}, "mean_difference": 13.0, "mean_absolute_difference_as_percent_of_the_mean_size": 8.8, "mean_absolute_difference_in_changes_between_members_as_percent_of_their_mean_size": 1.7}, "PBEsol against r²SCAN+rVV10": {"on_each_member's_sign": {"agree": 3, "disagree": 0}, "on_each_pair's_order": {"agree": 3, "disagree": 0}, "mean_difference": 3.1, "mean_absolute_difference_as_percent_of_the_mean_size": 2.1, "mean_absolute_difference_in_changes_between_members_as_percent_of_their_mean_size": 9.9}, "LDA against r²SCAN+rVV10": {"on_each_member's_sign": {"agree": 3, "disagree": 0}, "on_each_pair's_order": {"agree": 3, "disagree": 0}, "mean_difference": -0.733, "mean_absolute_difference_as_percent_of_the_mean_size": 1.0, "mean_absolute_difference_in_changes_between_members_as_percent_of_their_mean_size": 11.3}, "HSE06 against r²SCAN+rVV10": {"on_each_member's_sign": {"agree": 3, "disagree": 0}, "on_each_pair's_order": {"agree": 3, "disagree": 0}, "mean_difference": 32.1, "mean_absolute_difference_as_percent_of_the_mean_size": 21.7, "mean_absolute_difference_in_changes_between_members_as_percent_of_their_mean_size": 9.0}}}, {"quantity": "the barrier on the lowest free path found, in meV per formula unit", "methods_and_checks": ["DFT, from structures that the learned potential PET-MAD proposed. Each semilocal functional has its own relaxations, and any other method is a single point on those of r²SCAN+rVV10. A barrier is its top over the starting state, so it leaves out the larger climb from any lower structure on the way. On a free path the rows of atoms needn't reverse in step, so its barrier depends on the cell's size. The main method is r²SCAN+rVV10. The other methods have only the saddle that is highest in the main one. Barriers have no measured values. The nearest checks against measurements follow, for r²SCAN+rVV10. The steepest slope of a uniform reversal's energy against its polarisation, on the route where it's least, against the coercive fields along c of (111) HfO2 films with Ce, Y or Zr: 7.7 times as large on 5 values (mark 50%). This missed our marks. Films switch by nuclei and moving walls."], "members": [{"member": "Hf0.5Zr0.5O2", "r²SCAN+rVV10": 45.3, "r²SCAN": 41.7, "PBEsol": 43.7, "LDA": 42.7, "HSE06": 38.6}, {"member": "HfO2", "r²SCAN+rVV10": 58.3, "PBEsol": 57.1, "LDA": 56.7}, {"member": "ZrO2", "r²SCAN+rVV10": 32.0, "r²SCAN": 28.4, "PBEsol": 32.4, "LDA": 31.3, "HSE06": 26.7}]}, {"quantity": "the polarisation that reverses by the tetragonal structure, in μC/cm²", "methods_and_checks": ["DFT, from structures that the learned potential PET-MAD proposed. Each semilocal functional has its own relaxations, and any other method is a single point on those of r²SCAN+rVV10. The nearest checks against measurements follow, for r²SCAN+rVV10. The polarisation by the tetragonal route, against spontaneous ones inferred from Y-doped HfO2 films: 12% off on 3 values (mark 20%). This met our marks. That polarisation, against √3 times the remanent one of (111) HfO2 films with Ce, Y or Zr: 2.1 times as large on 5 values (mark 20%); the changes are 46% off; 2 of 2 go the right way. This missed our marks. A remanent value counts only the part of a film that is polar and switches."], "members": [{"member": "Hf0.5Zr0.5O2", "r²SCAN+rVV10": 53.6, "r²SCAN": 51.3, "PBEsol": 54.0, "LDA": 56.5}, {"member": "HfO2", "r²SCAN+rVV10": 53.9, "r²SCAN": 51.7, "PBEsol": 54.1, "LDA": 56.8}, {"member": "ZrO2", "r²SCAN+rVV10": 53.3, "r²SCAN": 50.8, "PBEsol": 53.9, "LDA": 56.3}], "agreement": {"margin": 0.3, "all methods": {"on_each_member's_sign": {"agree": 3, "disagree": 0}, "on_each_pair's_order": {"agree": 0, "disagree": 0, "too_close_to_tell": 3}}, "r²SCAN against r²SCAN+rVV10": {"on_each_member's_sign": {"agree": 3, "disagree": 0}, "on_each_pair's_order": {"agree": 1, "disagree": 0, "too_close_to_tell": 2}, "mean_difference": -2.33, "mean_absolute_difference_as_percent_of_the_mean_size": 4.4, "mean_absolute_difference_in_changes_between_members_as_percent_of_their_mean_size": 50.0}, "PBEsol against r²SCAN+rVV10": {"on_each_member's_sign": {"agree": 3, "disagree": 0}, "on_each_pair's_order": {"agree": 0, "disagree": 0, "too_close_to_tell": 3}, "mean_difference": 0.4, "mean_absolute_difference_as_percent_of_the_mean_size": 0.7, "mean_absolute_difference_in_changes_between_members_as_percent_of_their_mean_size": 66.7}, "LDA against r²SCAN+rVV10": {"on_each_member's_sign": {"agree": 3, "disagree": 0}, "on_each_pair's_order": {"agree": 1, "disagree": 0, "too_close_to_tell": 2}, "mean_difference": 2.93, "mean_absolute_difference_as_percent_of_the_mean_size": 5.5, "mean_absolute_difference_in_changes_between_members_as_percent_of_their_mean_size": 16.7}}}, {"quantity": "the polarisation that reverses across the cation planes, in μC/cm²", "methods_and_checks": ["DFT, from structures that the learned potential PET-MAD proposed. Each semilocal functional has its own relaxations, and any other method is a single point on those of r²SCAN+rVV10. The nearest checks against measurements follow, for r²SCAN+rVV10. The polarisation by the tetragonal route, against spontaneous ones inferred from Y-doped HfO2 films: 12% off on 3 values (mark 20%). This met our marks. That polarisation, against √3 times the remanent one of (111) HfO2 films with Ce, Y or Zr: 2.1 times as large on 5 values (mark 20%); the changes are 46% off; 2 of 2 go the right way. This missed our marks. A remanent value counts only the part of a film that is polar and switches."], "members": [{"member": "Hf0.5Zr0.5O2", "r²SCAN": 69.6, "PBEsol": 67.8, "LDA": 67.3}, {"member": "HfO2", "r²SCAN+rVV10": 68.5, "r²SCAN": 70.0, "PBEsol": 68.4, "LDA": 67.8}, {"member": "ZrO2", "r²SCAN+rVV10": 67.4, "r²SCAN": 69.2, "PBEsol": 67.3, "LDA": 66.9}]}]}